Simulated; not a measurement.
{"formula": "Sr3Hf2TiO9", "space_group": "P-3m1", "property": "Bader charges", "method": {"name": "r²SCAN, with Bader's analysis of the density", "program": "our DFT code", "known_error": "In our tests on over 100 crystals, our DFT code's and VASP's mean charges of an element differed by 0.01 e in the median, and by about 0.3 e at most, in perchlorates, where our DFT code's match a calculation with all the electrons."}, "notes": ["A Bader charge is not an oxidation state: in a salt it's usually smaller, and in an alloy it also counts how the atoms share the space.", "Our own script averages the atoms' charges, and gives any maximum of the density on a bond between two like atoms of a non-metal or metalloid to those atoms.", "The values leave out spin–orbit coupling.", "The remaining notes are on the crystal's structure and ground state.", "In a wide-gap oxide of Ti, V, Nb, Ta, Mo or W, the gap in r²SCAN is typically 0 to 15% below the measured edge of absorption, by our tests."], "values": {"mean_charges_e": {"Sr": 1.64, "Hf": 2.67, "Ti": 2.37, "O": -1.4}, "mean_basin_volumes_Å3": {"Sr": 16.7, "Hf": 9.5, "Ti": 6.7, "O": 13.7}}, "structure": {"cell": {"a": 5.72, "c": 7.015}, "sites": [["Sr", "1a", 0, 0, 0], ["Sr", "2d", "1/3", "2/3", 0.3375], ["Hf", "2d", "1/3", "2/3", 0.8277], ["Ti", "1b", 0, 0, 0.5], ["O", "3e", 0.5, 0, 0], ["O", "6i", 0.162, 0.838, 0.66]], "relaxed_in": "r²SCAN", "starting_structure": "a calculated one from the Alexandria database"}, "ground_state": {"method": "r²SCAN", "program": "our DFT code", "energy_above_hull_meV_per_atom": 31, "magnetic_order": "none"}, "run_times": {"this_property": ["Our DFT code, r²SCAN single point with Bader charges (15 atoms, 243 k-points): 18 s on 4 vCPUs (AMD EPYC)."]}}